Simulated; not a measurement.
{"formula": "SrTiO3", "space_group": "Pm-3m", "property": "a dopant's or impurity's charge states, levels and formation energy", "of": {"defect": "interstitial Cr"}, "series": ["Guests between the atoms in SrTiO3 (Pm-3m)", "Cr between the atoms in different crystals"], "results": {"r²SCAN": {"method": {"name": "r²SCAN supercell at one k-point, searched from several starting structures in PBEsol, corrected for its size, and set against HSE06's band edges, with the energies of the states that are stable or nearly so from a larger supercell of 130 atoms", "program": "VASP 6.6.1 for the supercells and the alignment of the band edges, and our DFT code for the host's permittivities, gap in HSE06 and competing phases, with our own scripts for the search, the relaxations and the size correction", "known_error": "As it's run here, against 10 measured levels of interstitials (all in Si or Ge), this method was 0.08 eV off on average, or 7% of the gap (18% at worst), where guessing mid-gap is 27% off. Any that it didn't find in the gap (2) count as at its edge. That passed our mark. The tests of the method as it's run here weren't blind: the calculation, and our rules for which values count, were refined after results on those cases had been seen, though nothing was fitted to them. Formation energies were checked only for 8 interstitial 3d metals in Si, and were 0.43 eV (16%) from measured ones on average, and mostly too low.", "formation_energies": "They are VASP's, all lowered by 0.19 eV, which is our DFT code's difference from it on single points at a charge of +3, each with its own elements. That is because VASP's PAW files here are lighter. At a charge of +6 the shifted energy still lies about 0.17 eV above our DFT code's."}, "values": {"host_band_gap_in_HSE06_eV": 3.33, "stable_charges": [6, 5, 4, 3, 2, 1], "further_charges_may_be_stable": true, "transition_levels": [{"charges": "+6/+5", "above_valence_band_eV": 0.53, "below_conduction_band_eV": 2.8}, {"charges": "+5/+4", "above_valence_band_eV": 1.18, "below_conduction_band_eV": 2.15}, {"charges": "+4/+3", "above_valence_band_eV": 1.61, "below_conduction_band_eV": 1.72}, {"charges": "+3/+2", "above_valence_band_eV": 1.88, "below_conduction_band_eV": 1.45}, {"charges": "+2/+1", "above_valence_band_eV": null, "below_conduction_band_eV": null}], "formation_energy_with_fermi_level_at_valence_band_top_eV": {"+6": -7.77, "+5": -7.24, "+4": -6.06, "+3": -4.45, "+2": -2.58, "+1": null}, "formation_energy_with_fermi_level_in_mid_gap_eV": 0.54, "growth_for_these_energies": {"favours_the_defect": "most", "chemical_potentials_from_elements_at_0_K_eV": {"Cr": 0.0}, "in_equilibrium_with": ["elemental Cr"]}, "unpaired_electrons": {"+6": 0, "+5": 1, "+4": 2, "+3": 3, "+2": 4}, "capture_of_a_carrier": {"charge_before": 4, "captures": "electron", "zero_phonon_line_eV": 1.72, "relaxation_energy_eV": 1.12, "mean_phonon_energy_meV": 74, "huang_rhys_factor": 15.1, "classical_barrier_to_nonradiative_capture_eV": 0.08, "emission_peak_if_radiative_eV": null, "emission_width_at_300_K_eV": null}}, "bader_charges": {"method": "Bader's partition of r²SCAN's density in our DFT code, on VASP's structures and spins, in units of e. They are usually much smaller than formal charges.", "by_the_cell's_charge": {"+6": {"guest": 2.09, "nearest_neighbours": [{"element": "O", "count": 5, "mean_charge": -1.05, "in_the_perfect_crystal": -1.32}]}, "+5": {"guest": 1.98, "nearest_neighbours": [{"element": "O", "count": 5, "mean_charge": -1.13, "in_the_perfect_crystal": -1.32}]}, "+4": {"guest": 1.84, "nearest_neighbours": [{"element": "O", "count": 5, "mean_charge": -1.22, "in_the_perfect_crystal": -1.32}]}, "+3": {"guest": 1.66, "nearest_neighbours": [{"element": "O", "count": 5, "mean_charge": -1.29, "in_the_perfect_crystal": -1.32}]}, "+2": {"guest": 1.35, "nearest_neighbours": [{"element": "O", "count": 4, "mean_charge": -1.31, "in_the_perfect_crystal": -1.32}]}}}, "second_code": {"method": "Our DFT code repeated the stable states in r²SCAN as single points on VASP's structures and spins, with its own PAW files and its own energies of the elements. It then searched each for a lower electronic state, with the spin free and the atoms held. The structures, the band edges, any change in a larger supercell and any hydrogen-like estimate are taken from the first calculation, so those aren't checked.", "levels_above_valence_band": {"(+6/+5)": {"VASP_eV": 0.53, "dft_eV": 0.58, "difference_as_percent_of_the_gap": 1.5}, "(+5/+4)": {"VASP_eV": 1.18, "dft_eV": 1.25, "difference_as_percent_of_the_gap": 2.2}, "(+4/+3)": {"VASP_eV": 1.61, "dft_eV": 1.66, "difference_as_percent_of_the_gap": 1.6}, "(+3/+2)": {"VASP_eV": 1.88, "dft_eV": 1.93, "difference_as_percent_of_the_gap": 1.7}}, "formation_energy_from_the_elements_in_mid_gap": {"dft_eV": 0.54, "difference_as_percent": -26.0}, "search_by_charge": {"+6": "It found no state more than 0.05 eV lower.", "+5": "It found no state more than 0.05 eV lower.", "+4": "It found no state more than 0.05 eV lower.", "+3": "It found no state more than 0.05 eV lower.", "+2": "It found no state more than 0.05 eV lower."}}, "g0w0": {"method": "Our DFT code ran G₀W₀ from r²SCAN, without spin–orbit coupling, on the host's own cell, with a k-mesh of 4×4×4, and on the defect's closed shells, with the supercell's 60 sites and one k-point. A closed shell's quasiparticle gives the level with the atoms held, and our own code corrects that for the cell's size, taking its charge as a point. VASP's energy of the relaxation that follows is added where an electron leaves, and subtracted where one arrives. A level that takes several electrons at once is the mean of its steps. These levels weren't converged in the cell's size or checked against measurements, and a d or f level can depend strongly on the functional from which G₀W₀ starts.", "host's_gap_eV": 3.41, "levels": {"(+6/+5)": {"r²SCAN's_level_as_percent_of_HSE06's_gap": 16, "G₀W₀'s_level_above_its_valence_band_eV": 0.28, "as_percent_of_its_gap": 8, "steps": [{"from_charge": 6, "to_charge": 5, "G₀W₀'s_level_with_the_atoms_held_eV": 1.15, "r²SCAN's_relaxation_energy_eV": 0.81, "change_in_a_larger_supercell_eV": -0.06}]}}}}, "HSE06": {"method": {"name": "HSE06 supercell at one k-point, with the atoms relaxed from where r²SCAN left them after a search in PBEsol, and also from where the other hybrid did, and corrected for its size, with r²SCAN's changes of energy in a larger supercell of 130 atoms", "program": "Our DFT code, after the semilocal runs in VASP 6.6.1, with our own scripts for the search, the relaxations and the size correction", "known_error": "As it's run here, against 9 measured levels of interstitials (all in Si or Ge), this method was 0.13 eV off on average, or 12% of the gap (28% at worst), where guessing mid-gap is 26% off. Any that it didn't find in the gap (2) count as at its edge. That missed our pass mark, since it lacked over a fifth of the levels. It gave no value for 1 more. The tests of the method as it's run here weren't blind: the calculation, and our rules for which values count, were refined after results on those cases had been seen, though nothing was fitted to them."}, "values": {"host_band_gap_eV": 3.33, "stable_charges": null, "transition_levels": [{"charges": "+5/+4", "above_valence_band_eV": 0.84, "below_conduction_band_eV": 2.49}, {"charges": "+4/+3", "above_valence_band_eV": 1.42, "below_conduction_band_eV": 1.91}, {"charges": "+3/+2", "above_valence_band_eV": 1.62, "below_conduction_band_eV": 1.71}, {"charges": "+2/+1", "above_valence_band_eV": null, "below_conduction_band_eV": null}, {"charges": "+1/0", "above_valence_band_eV": null, "below_conduction_band_eV": null}]}}, "DD-RSH-CAM": {"method": {"name": "DD-RSH-CAM supercell at one k-point, with the atoms relaxed from where r²SCAN left them after a search in PBEsol, and corrected for its size, with r²SCAN's changes of energy in a larger supercell of 130 atoms", "program": "Our DFT code, after the semilocal runs in VASP 6.6.1, with our own scripts for the search, the relaxations and the size correction", "known_error": "As it's run here, against 9 measured levels of interstitials (all in Si or Ge), this method was 0.23 eV off on average, or 20% of the gap (54% at worst), and mostly too high, where guessing mid-gap is 26% off. Any that it didn't find in the gap (2) count as at its edge. That missed our pass mark, since it lacked over a fifth of the levels. It gave no value for 1 more. The tests of the method as it's run here weren't blind: the calculation, and our rules for which values count, were refined after results on those cases had been seen, though nothing was fitted to them."}, "values": {"host_band_gap_eV": 4.27, "stable_charges": [5, 4, 3, 2, 0], "further_charges_may_be_stable": true, "transition_levels": [{"charges": "+5/+4", "above_valence_band_eV": 0.69, "below_conduction_band_eV": 3.58}, {"charges": "+4/+3", "above_valence_band_eV": 1.3, "below_conduction_band_eV": 2.97}, {"charges": "+3/+2", "above_valence_band_eV": 1.88, "below_conduction_band_eV": 2.38}, {"charges": "+2/0", "above_valence_band_eV": 3.94, "below_conduction_band_eV": 0.33}]}}}, "formation_energy_from_the_elements_in_mid_gap": {"about": "The guest comes from its element at 0 K, and any atom that it replaces returns to its own, so no compound limits their chemical potentials. The Fermi level is in the middle of HSE06's gap, and each method has its own lowest charge there. The elements have r²SCAN's structures and magnetic orders in each method, but for weak moments and moves worth under 0.05 eV, and any change that r²SCAN found in a larger supercell is added in each. Unless it's noted otherwise, the r²SCAN and rev-vdW-DF2 values are VASP's, shifted by our DFT code's difference from it on single points in r²SCAN. The HSE06 value comes from the same code and supercells as its levels, with no dispersion forces. The rev-vdW-DF2 value comes from single points in VASP on r²SCAN's structures and spins, at each charge within 0.5 eV of the lowest in r²SCAN. HSE06's and rev-vdW-DF2's formation energies haven't been checked against measurements. The charge in mid-gap is +3 in r²SCAN, +4 in rev-vdW-DF2.", "r²SCAN": {"program": "VASP, shifted towards our DFT code", "charge": 3, "energy_eV": 0.54}, "HSE06": {"no_value": "It isn't settled in this method."}, "rev-vdW-DF2": {"program": "VASP, shifted towards our DFT code", "charge": 4, "energy_eV": 0.86}, "agreement": {"on_the_sign": "they agree", "spread_eV": 0.32, "spread_as_percent_of_the_mean_size": 46}}, "explaining_quantities": {"about": "These are for the first supercell, and the charges that came out stable, except those whose energy is only an estimate. Each functional relaxes from the last one's structure, and stops once it's predicted to gain under 8 meV more (16 in r²SCAN, after its first step), so distances may be a few hundredths of an Å off its own minimum, or still the last one's. One k-point can split bonds that should be equal, by as much as 6% for a soft centre in a narrow gap, and so a splitting of that size doesn't show a real distortion. A guest's move off its site may be false too. Orbitals are Kohn–Sham ones at the supercell's one k-point, which misses the band edges, and count from that functional's own valence-band top with no correction for the cell's charge, so they aren't transition levels. The nearest atoms needn't all be bonded.", "host_band_edges_on_r²SCAN's_structure_with_the_mean_potentials_aligned": {"r²SCAN": {"valence_band_top_eV": 0.0, "conduction_band_bottom_eV": 2.24}, "HSE06": {"valence_band_top_eV": -0.7, "conduction_band_bottom_eV": 2.63}}, "r²SCAN": {"moments_and_shares": "within VASP's atomic spheres", "by_charge": {"+6": {"nearest_atoms_Å": {"O": [1.61, 1.78, 1.78, 1.79, 1.8]}, "largest_move_of_a_host_atom_Å": 0.72, "the_cell's_moment_μB": 0, "highest_filled_orbital": {"eV": -0.46, "percent_on_the_guest": 0}, "lowest_empty_orbital": {"eV": 0.35, "percent_on_the_guest": 65}}, "+5": {"nearest_atoms_Å": {"O": [1.6, 1.84, 1.84, 1.84, 1.85]}, "largest_move_of_a_host_atom_Å": 0.67, "the_cell's_moment_μB": 1, "moment_on_the_guest_μB": 0.95, "highest_filled_orbital": {"eV": -0.11, "percent_on_the_guest": 55}, "lowest_empty_orbital": {"eV": 0.94, "percent_on_the_guest": 60}}, "+4": {"nearest_atoms_Å": {"O": [1.67, 1.84, 1.85, 1.96, 1.98]}, "largest_move_of_a_host_atom_Å": 0.72, "the_cell's_moment_μB": 2, "moment_on_the_guest_μB": 1.71, "highest_filled_orbital": {"eV": 0.23, "percent_on_the_guest": 56}, "lowest_empty_orbital": {"eV": 1.34, "percent_on_the_guest": 62}}, "+3": {"nearest_atoms_Å": {"O": [1.77, 1.97, 1.97, 1.97, 1.98]}, "largest_move_of_a_host_atom_Å": 0.76, "the_cell's_moment_μB": 3, "moment_on_the_guest_μB": 2.4, "highest_filled_orbital": {"eV": 0.51, "percent_on_the_guest": 60}, "lowest_empty_orbital": {"eV": 2.49, "percent_on_the_guest": 8}}, "+2": {"nearest_atoms_Å": {"O": [1.94, 1.94, 1.94, 1.94]}, "largest_move_of_a_host_atom_Å": 0.57, "the_cell's_moment_μB": 4, "moment_on_the_guest_μB": 3.12, "highest_filled_orbital": {"eV": 0.84, "percent_on_the_guest": 70}, "lowest_empty_orbital": {"eV": 2.52, "percent_on_the_guest": 2}}}}, "HSE06": {"moments_and_shares": "Hirshfeld's and Voronoi's, in our DFT code", "by_charge": {"+5": {"is_settled": false, "nearest_atoms_Å": {"O": [1.58, 1.82, 1.82, 1.83, 1.84]}, "largest_move_of_a_host_atom_Å": 0.69, "the_cell's_moment_μB": 1, "moment_on_the_guest_μB": 0.96, "highest_filled_orbital": {"eV": -0.45, "percent_on_the_guest": 3}, "lowest_empty_orbital": {"eV": 2.27, "percent_on_the_guest": 53}}, "+4": {"is_settled": false, "nearest_atoms_Å": {"O": [1.66, 1.83, 1.84, 1.96, 1.97]}, "largest_move_of_a_host_atom_Å": 0.73, "the_cell's_moment_μB": 2, "moment_on_the_guest_μB": 1.76, "highest_filled_orbital": {"eV": -0.15, "percent_on_the_guest": 35}, "lowest_empty_orbital": {"eV": 2.83, "percent_on_the_guest": 55}}, "+3": {"is_settled": false, "nearest_atoms_Å": {"O": [1.76, 1.97, 1.97, 1.98, 1.98]}, "largest_move_of_a_host_atom_Å": 0.79, "the_cell's_moment_μB": 3, "moment_on_the_guest_μB": 2.54, "highest_filled_orbital": {"eV": 0.15, "percent_on_the_guest": 41}, "lowest_empty_orbital": {"eV": 3.77, "percent_on_the_guest": 3}}, "+2": {"is_settled": false, "nearest_atoms_Å": {"O": [1.94, 1.94, 1.94, 1.94]}, "largest_move_of_a_host_atom_Å": 0.6, "the_cell's_moment_μB": 4, "moment_on_the_guest_μB": 3.35, "highest_filled_orbital": {"eV": 0.59, "percent_on_the_guest": 64}, "lowest_empty_orbital": {"eV": 3.67, "percent_on_the_guest": 1}}}}, "DD-RSH-CAM": {"moments_and_shares": "Hirshfeld's and Voronoi's, in our DFT code", "by_charge": {"+5": {"nearest_atoms_Å": {"O": [1.57, 1.81, 1.81, 1.81, 1.82]}, "largest_move_of_a_host_atom_Å": 0.71, "the_cell's_moment_μB": 1, "moment_on_the_guest_μB": 1.11, "highest_filled_orbital": {"eV": -0.44, "percent_on_the_guest": 0}, "lowest_empty_orbital": {"eV": 3.06, "percent_on_the_guest": 52}}, "+4": {"nearest_atoms_Å": {"O": [1.66, 1.82, 1.83, 1.95, 1.96]}, "largest_move_of_a_host_atom_Å": 0.74, "the_cell's_moment_μB": 2, "moment_on_the_guest_μB": 1.89, "highest_filled_orbital": {"eV": -0.43, "percent_on_the_guest": 1}, "lowest_empty_orbital": {"eV": 3.66, "percent_on_the_guest": 55}}, "+3": {"nearest_atoms_Å": {"O": [1.76, 1.97, 1.97, 1.97, 1.98]}, "largest_move_of_a_host_atom_Å": 0.82, "the_cell's_moment_μB": 3, "moment_on_the_guest_μB": 2.65, "highest_filled_orbital": {"eV": -0.3, "percent_on_the_guest": 15}, "lowest_empty_orbital": {"eV": 4.74, "percent_on_the_guest": 1}}, "+2": {"nearest_atoms_Å": {"O": [1.94, 1.94, 1.94, 1.94]}, "largest_move_of_a_host_atom_Å": 0.6, "the_cell's_moment_μB": 4, "moment_on_the_guest_μB": 3.44, "highest_filled_orbital": {"eV": 0.09, "percent_on_the_guest": 39}, "lowest_empty_orbital": {"eV": 4.62, "percent_on_the_guest": 1}}, "0": {"nearest_atoms_Å": {"O": [1.95, 1.95, 1.96, 1.96]}, "largest_move_of_a_host_atom_Å": 0.61, "the_cell's_moment_μB": 2, "moment_on_the_guest_μB": 3.42, "highest_filled_orbital": {"eV": 2.42, "percent_on_the_guest": 0}, "lowest_empty_orbital": {"eV": 4.88, "percent_on_the_guest": 0}}}}}, "structure": {"host": {"relaxed_in": "r²SCAN", "relaxed_by": "our DFT code", "cell": {"a": 3.907}, "sites": [["Sr", "1a", 0, 0, 0], ["Ti", "1b", 0.5, 0.5, 0.5], ["O", "3c", 0, 0.5, 0.5]], "starting_structure": "a measured one from the Crystallography Open Database"}, "defect_in_r²SCAN": {"supercell_vectors_Å": [[3.907, 7.813, 3.907], [3.907, 3.907, -7.813], [-3.907, 7.813, -3.907]], "the_16_nearest_atoms_from_the_guest_by_charge_Å": {"+6": [["O", 1.15, 1.13, -0.02], ["O", -1.08, 0.6, -1.28], ["O", -1.08, 0.59, 1.29], ["O", 0.61, -1.09, -1.28], ["O", 0.63, -1.08, 1.3], ["Sr", -1.77, -1.73, 0.0], ["Ti", 0.85, 0.83, -2.23], ["Ti", 0.87, 0.83, 2.23], ["Sr", -1.36, 2.83, -0.03], ["Sr", 2.86, -1.31, -0.02], ["O", 0.65, 2.62, 2.09], ["O", 0.58, -3.38, 0.01], ["O", -3.41, 0.56, -0.01], ["O", 0.63, 2.63, -2.2], ["O", 2.64, 0.63, -2.19], ["O", 2.67, 0.67, 2.2]], "+5": [["O", 1.15, 1.11, -0.03], ["O", -1.1, 0.6, 1.34], ["O", -1.1, 0.61, -1.34], ["O", 0.59, -1.11, -1.35], ["O", 0.61, -1.09, 1.37], ["Sr", -1.81, -1.69, -0.02], ["Ti", 0.82, 0.82, 2.23], ["Ti", 0.79, 0.83, -2.24], ["Sr", 2.81, -1.3, -0.02], ["Sr", -1.38, 2.81, -0.04], ["O", 0.62, 2.63, 2.09], ["O", 0.56, -3.41, 0.0], ["O", 2.61, 0.64, -2.21], ["O", 0.61, 2.64, -2.22], ["O", -3.46, 0.56, -0.02], ["O", 2.64, 0.68, 2.21]], "+4": [["O", -1.2, -1.16, 0.03], ["O", 1.07, -0.61, -1.37], ["O", -0.6, 1.08, 1.38], ["O", 1.04, -0.78, 1.47], ["O", -0.79, 1.02, -1.5], ["Sr", 1.76, 1.63, 0.02], ["Ti", -0.93, -0.88, -2.18], ["Ti", -0.85, -0.95, 2.18], ["Sr", -2.87, 1.18, 0.02], ["Sr", 1.27, -2.87, 0.05], ["O", -0.64, 3.33, -0.01], ["O", 3.38, -0.64, 0.02], ["O", -0.66, -2.71, -2.05], ["O", -2.7, -0.7, 2.18], ["O", -0.78, -2.76, 2.24], ["O", -2.76, -0.84, -2.23]], "+3": [["O", -1.28, -1.22, 0.03], ["O", -0.8, 0.98, 1.51], ["O", 1.0, -0.81, -1.5], ["O", 0.99, -0.84, 1.49], ["O", -0.83, 0.96, -1.51], ["Sr", 1.7, 1.53, 0.0], ["Ti", -0.98, -1.0, -2.12], ["Ti", -0.97, -1.04, 2.12], ["Sr", -2.94, 1.06, 0.02], ["Sr", 1.15, -2.95, 0.04], ["O", -0.72, 3.22, -0.01], ["O", 3.28, -0.73, 0.0], ["O", -0.79, -2.84, -2.08], ["Ti", -0.81, 2.99, 1.87], ["Ti", -0.85, 3.01, -1.92], ["O", -2.82, -0.86, 2.22]], "+2": [["O", 0.07, -1.94, 0.0], ["O", -0.02, 0.0, 1.94], ["O", 0.03, 0.0, -1.94], ["O", -0.06, 1.94, -0.01], ["Sr", -2.52, -0.04, -0.04], ["Sr", 2.52, 0.03, 0.01], ["Ti", 0.01, 2.0, 1.99], ["Ti", 0.01, -2.01, 2.0], ["Ti", -0.02, -2.0, -2.02], ["Ti", -0.01, 2.01, -2.03], ["O", 1.98, 1.89, 1.84], ["O", -1.97, -1.89, -1.86], ["O", -1.97, -1.98, 1.85], ["O", 1.99, 1.98, -1.87], ["O", -1.94, 1.96, 1.97], ["O", 1.95, -1.96, -1.99]]}}}, "notes": {"on all the methods": ["The perfect crystal gains by a distortion that a defect or a carrier set off in another calculation, so it is probably unstable at 0 K. These numbers count from the undistorted form, and a state whose cell has taken up that distortion comes out too low.", "Charges from +6 to 0 were calculated, in a supercell of 60 atoms whose images lie 9.6 Å apart. There, at one mean-value k-point, away from Γ, VASP relaxed 120 defect structures with PBEsol, and then, with r²SCAN, the best at each charge that the defect held. A relaxation stops, often at its first step in the second functional, once it is predicted to gain under 4 meV more in the first or 8 meV in the second (16 after its first step), and that gain is counted. One that runs out of steps may have up to 50 meV left. The size correction (after Kumagai and Oba) uses a static permittivity taken as over 200. In our DFT code's perturbation theory with r²SCAN a polar vibration is imaginary, at 91i cm⁻¹, so the crystal has no static permittivity of its own, and that vibration is taken as real and very soft. Of the structures in PBEsol, 60 began from random places, at charges of +6, +5, +4, +3 and +2. Where PBEsol left other forms near the best there, the lowest few were relaxed in r²SCAN too. Last, six in PBEsol began from the best structure of a nearby charge. That stage, with its finds carried to nearby charges, lowered the first supercell's own state by 0.59 eV at +4. Since the first supercell's size can decide between close structures, three more of them, at charges of +5, +4 and +3, were relaxed in r²SCAN in a larger one too. So was one that came of relaxing a winner's structure at a nearby charge in the first supercell, at a charge of +3. For the charge +4 such a structure lies 0.27 eV (8% of HSE06's gap) below the earlier choice there, and 0.02 eV above it in the first supercell. It takes that one's place in both cells. For the charge +3 such a structure lies 0.37 eV (11% of HSE06's gap) below the earlier choice there, and 0.07 eV above it in the first supercell. It began from a structure that had won at +4, and takes the earlier one's place in both cells. A structure that was replaced didn't go on to the hybrids, in which it could be the lower.", "Only its likeliest places and some random ones were calculated, so a lower one may have been missed.", "A guest that takes a host atom's site, and leaves that atom between the others, can count as this defect too, but the search often misses such forms. The values aren't compared with those of the two as separate defects, which may cost less.", "Only the nearest neighbours are listed, so longer bonds may be left out.", "Every value leaves out spin–orbit coupling, which in r²SCAN narrows the host's gap by 0.02 eV (1%).", "The host was relaxed with its symmetry kept. On a coarser k-mesh that both codes took, VASP's gap with the supercell's PAW files differs from our DFT code's in HSE06 by −0.077 eV (−2.3%), and in DD-RSH-CAM by −0.089 eV (−2.1%). The conduction-band bottom is set by our DFT code's gap, so depths below it from VASP's cells would change by as much against VASP's own.", "DD-RSH-CAM's share of exact exchange comes from the electronic permittivity in r²SCAN, and wasn't made self-consistent. Fitted to the screening in the random-phase approximation on r²SCAN's bands, its inverse range is 1.43 Å⁻¹.", "The search can still miss a lower structure. In 91 settled defects of a random sample, twelve further random starting structures at each charge that they held lowered the least energy at some Fermi level by over 0.1 eV in 11, in r²SCAN's first supercell. The median of those falls was 0.4 eV (17% of the gap), and the largest 1.9 eV. Counting unstable charges too, 27 of 424 states fell by over 0.1 eV. This record's values include no such further random structures.", "To scale any error here, 0.1 eV is 3% of this crystal's gap in HSE06. The tests and other runs of ours that the methods' notes cite mostly used earlier builds of the programs."], "on r²SCAN": ["Aligned by the mean electrostatic potential, HSE06's valence-band top lies 0.70 eV below r²SCAN's, and its conduction-band bottom 0.39 eV above r²SCAN's, whose gap is 2.24 eV with the supercell's settings. Unless it is said below, a deep level stays put while those edges move, so its depth changes by that edge's shift.", "With r²SCAN, VASP also relaxed the states that are stable or nearly so in a larger supercell, of 130 atoms whose images lie 12.4 Å apart, and corrected them likewise. That changed their energies by −0.50 eV at +6, −0.56 eV at +5, −0.48 eV at +4, −0.40 eV at +3 and 0.00 eV at +2. The results include those changes, while the structures and the relaxation that follows a capture are the first cell's. Any other charge takes the change of the nearest one that was repeated, or of that one's earlier structure where the larger cell chose another. Counting from the valence-band top, and with the structures that the larger cell chose, the first cell alone gave (+6/+5) at 0.59 eV; (+5/+4) at 1.09 eV; (+4/+2) at 1.50 eV; (+2/+1) not settled; (+1/0) not settled. A still larger cell might move (+3/+2) and the formation energy by up to as much again, either way.", "The level (+2/+1) isn't given: a further electron may well be held like the one before it, but this method can't show how deeply. It isn't known whether the defect can turn negative.", "At a charge of +4, with two unpaired electrons and 90% of the atoms' spin on one Cr, it has 5 O at 1.67 to 1.98 Å, and one Sr atom has moved 0.7 Å away from it. At a charge of +3, with three unpaired electrons and 89% of the atoms' spin on one Cr, it has 5 O at 1.77 to 1.98 Å, and one Sr atom has moved 0.8 Å away from it. At a charge of +5, with one unpaired electron and 86% of the atoms' spin on one Cr, it has 5 O at 1.60 to 1.85 Å. At a charge of +2, with four unpaired electrons and 90% of the atoms' spin on one Cr, it has 4 O at 1.94 Å. At a charge of +6, it has 5 O at 1.61 to 1.80 Å, and 5 O atoms have moved 0.6 to 0.7 Å off their sites.", "At a charge of +4 the defect can capture an electron from the conduction-band bottom, which frees 1.72 eV. The atoms then move, by 2.1 amu^½ Å in mass-weighted distance, and give 1.12 eV to phonons, so the emission peaks at 0.60 eV. Of that relaxation, 0.36 eV is the correction for the cell's size, mostly for the ions' polarisation beyond it. The motion and its forces are only those within the cell. By the forces that set off that motion, the phonons' mean energy is 74 meV, and so the Huang–Rhys factor is 15. That makes the band 0.68 eV wide at half its height in the cold, and 0.72 eV at 300 K. The two states' parabolas cross 0.08 eV up, which is the classical barrier to capture without light. Any error in HSE06's gap passes into these energies. Stiff modes rule the phonons' mean energy, so the Huang–Rhys factor is a lower bound. This isn't the light of a transition within Cr's own d or f shells, which wasn't calculated. By these energies so much of what the capture frees goes to phonons that it would hardly give light, so its peak and width are only for information. In our tests of an earlier version of this method in GaN, emission peaks were 0.15 to 0.9 eV too low, or 4 to 26% of its gap.", "Where Cr has a partly filled d or f shell, its levels are less sure, since r²SCAN misplaces such a shell. At a charge of +6 the correction for the cell's size is 2.0 eV. It takes the charge as a point, and hasn't been tested here at so high a charge, so what rests on that state is less sure than usual.", "These further numbers aren't settled. A state at a charge of +1 isn't counted, since some of the charge is in a band. If it is counted, then by r²SCAN's own states, at +6, +5, +4, +3, +2, +1 and 0, (+2/+1) lies 0.35 eV inside the conduction band, and (+1/0) lies 1.37 eV inside the conduction band. A carrier in a wide orbital is counted from its band edge there, and moves with it from r²SCAN to HSE06. The energy of so spread an electron depends on the cell. At its one k-point, the perfect crystal's lowest empty level lies 0.39 eV above the conduction-band bottom.", "Whether a charge more negative than +1 is stable isn't known, since that turns on an energy that this method can't give.", "These numbers aren't settled, and are only for information. With the Fermi level at the valence-band top, the formation energy came out at 0.75 eV or less at a charge of +1 and 4.08 eV or less at 0. A bound isn't a run's energy, but that of the next charge with a weakly bound carrier added.", "With the Fermi level less than 1.52 eV above the valence-band top its energy is below zero, so it would form until it had pushed the Fermi level back.", "The size correction reaches 2.0 eV in the first supercell, so the energy at a charge of +6 and +5 is less sure. The level (+6/+5) lies inside r²SCAN's own valence band, and would leave the gap if it moved with that edge to HSE06's. In such a compound of Ti, HSE06's gap may be too wide as well as too narrow, and the levels' depths err with it. The edges' error also passes into the formation energies of charged states, and of those with a shallow or localised carrier.", "The chemical potentials rest on energies at 0 K in r²SCAN, by our DFT code, of the elements, the host and any competing phases, each relaxed within its symmetry and searched for lower magnetic states in small cells. Those phases were picked from lists of known and predicted crystals by earlier calculations and learned potentials' estimates, so one may have been missed. Unmeasured cells that seem to be only the host with a little of the guest weren't counted."], "on HSE06": ["Our DFT code then relaxed the perfect cell and nine of the defect's structures in HSE06, on the same lattice. The perfect cell's atoms hardly moved. The valence-band top is the perfect cell's highest level, moved by HSE06's step from its k-point to the true top, and the gap of 3.3 eV is HSE06's by our DFT code.", "At each structure's end our DFT code searched for a lower electronic state, with the net spin free. The atoms were held in that search, so it can miss a state that is lower only once they have moved. At a charge of 0 the state that counts is that search's, with two unpaired electrons, and lies 2.13 eV below the state with no net spin from which the search began, which is part of its gain on relaxing.", "At a charge of +1 the defect was also relaxed from the structure and spin that it has in DD-RSH-CAM, which gave the state that counts, whose gain on relaxing is from there.", "With r²SCAN, VASP also relaxed the states that are stable or nearly so in a larger supercell, of 130 atoms whose images lie 12.4 Å apart, and corrected them likewise. That changed their energies by −0.50 eV at +6, −0.56 eV at +5, −0.48 eV at +4, −0.40 eV at +3 and 0.00 eV at +2. HSE06 wasn't run in that cell, and its energies at those charges are given the same changes. A still larger cell might move a level by up to as much again, either way. Any other charge takes the change of the nearest one that was repeated, or of that one's earlier structure where the larger cell chose another.", "As the Fermi level rises through the gap, the defect's charge seems to go from +5 to +4, then +3, then +2, then +1, then 0. (+5/+4) lies 0.84 eV above the valence-band top and 2.49 eV below the conduction-band bottom. (+4/+3) lies 1.42 eV above the valence-band top and 1.91 eV below the conduction-band bottom. (+3/+2) lies 1.62 eV above the valence-band top and 1.71 eV below the conduction-band bottom. (+2/+1) isn't settled: at a charge of +1, a further electron may well be held like the one before it, but this method can't show by how much. (+1/0) isn't settled: at a charge of +1, a further electron may well be held like the one before it, but this method can't show by how much. It isn't known whether the defect can turn negative.", "Counting from the valence-band top, the study from r²SCAN's energies, in the same gap, has (+6/+5) at 0.53 eV; (+5/+4) at 1.18 eV; (+4/+3) at 1.61 eV; (+3/+2) at 1.88 eV; (+2/+1) not settled; (+1/0) not settled. Not all of that study's levels are settled.", "At a charge of +4, with two unpaired electrons and 87% of the atoms' spin on one Cr, it has 5 O at 1.66 to 1.97 Å, and one Sr atom has moved 0.7 Å away from it. At a charge of +5, with one unpaired electron and 83% of the atoms' spin on one Cr, it has 5 O at 1.58 to 1.84 Å. At a charge of +3, with three unpaired electrons and 84% of the atoms' spin on one Cr, it has 5 O at 1.76 to 1.98 Å, and one Sr atom has moved 0.8 Å away from it. At a charge of +2, with four unpaired electrons and 84% of the atoms' spin on one Cr, it has 4 O at 1.94 Å.", "The defect's own relaxation in HSE06 gained 0.17 eV at +6, 0.11 eV at +5, 0.09 eV at +4, 0.10 eV at +3, 0.04 eV at +2, 0.04 eV at +1 and 2.26 eV at 0.", "At a charge of +3 the defect can capture an electron from the conduction-band bottom, which frees 1.71 eV. Its luminescence isn't settled, since with the atoms held the charge of +2 didn't stay on the defect, so these numbers are only for information. The atoms then move, by 13.0 amu^½ Å in mass-weighted distance, and give 2.53 eV to phonons, which is more than that, so it gives off no light. Of that relaxation, 0.21 eV is the correction for the cell's size, mostly for the ions' polarisation beyond it. The motion and its forces are only those within the cell. By the forces that set off that motion, the phonons' mean energy is 8 meV, and so the Huang–Rhys factor is 299. The two states' parabolas cross 0.07 eV up, which is the classical barrier to capture without light. Any error in HSE06's gap passes into these energies.", "Where Cr has a partly filled d or f shell, its levels are less sure, since its starting structures and spins come from semilocal functionals, and a hybrid too can misplace such a shell. At a charge of +5 the correction for the cell's size is 0.1 eV. It takes the charge as a point, and hasn't been tested here at so high a charge, so what rests on that state is less sure than usual.", "These further numbers aren't settled. By HSE06's own states, at +6, +5, +4, +3, +2, +1 and 0, (+2/+1) lies 0.19 eV inside the conduction band, and (+1/0) lies 0.25 eV inside the conduction band.", "The charge +3 is stable by only 0.10 eV, which is within this method's error, so it may not be stable at all. In such a compound of Ti, HSE06's gap may be too wide as well as too narrow, and the levels' depths err with it."], "on DD-RSH-CAM": ["Our DFT code then relaxed the perfect cell and eight of the defect's structures in DD-RSH-CAM, on the same lattice. The perfect cell's atoms hardly moved. The valence-band top is the perfect cell's highest level, moved by DD-RSH-CAM's step from its k-point to the true top, and the gap of 4.3 eV is DD-RSH-CAM's by our DFT code. DD-RSH-CAM's share of exact exchange falls from 100% at short range to 18% at long range, which is the inverse of the crystal's electronic permittivity, and is half way between at 0.3 Å. Where a band edge is made of d levels whose shell isn't full, DD-RSH-CAM's gap can be far too wide: by 1 to 3 eV in the monoxides from MnO to NiO (Liu et al., 2020, J. Phys.: Condens. Matter 32, 015502). In our tests it is 0.7 eV too wide in TiO₂, whose shell is empty, and in LiCoO₂, whose cobalt has no moment, it is 6.5 eV where HSE06 gives 4.2.", "At each structure's end our DFT code searched for a lower electronic state, with the net spin free. The atoms were held in that search, so it can miss a state that is lower only once they have moved. At a charge of 0 the state that counts is that search's, with two unpaired electrons, and lies 3.67 eV below the state with no net spin from which the search began, which is part of its gain on relaxing.", "With r²SCAN, VASP also relaxed the states that are stable or nearly so in a larger supercell, of 130 atoms whose images lie 12.4 Å apart, and corrected them likewise. That changed their energies by −0.50 eV at +6, −0.56 eV at +5, −0.48 eV at +4, −0.40 eV at +3 and 0.00 eV at +2. DD-RSH-CAM wasn't run in that cell, and its energies at those charges are given the same changes. A still larger cell might move a level by up to as much again, either way. Any other charge takes the change of the nearest one that was repeated, or of that one's earlier structure where the larger cell chose another.", "As the Fermi level rises through the gap, the defect's charge goes from +5 to +4, then +3, then +2, then 0. (+5/+4) lies 0.69 eV above the valence-band top and 3.58 eV below the conduction-band bottom. (+4/+3) lies 1.30 eV above the valence-band top and 2.97 eV below the conduction-band bottom. (+3/+2) lies 1.88 eV above the valence-band top and 2.38 eV below the conduction-band bottom. (+2/0) lies 3.94 eV above the valence-band top and 0.33 eV below the conduction-band bottom. It takes more than one electron at once, but there the charge +1 lies 0.01 eV higher, so near that a negative U isn't shown. No negative state was found to be stable in the gap.", "Counting from the valence-band top, the study from r²SCAN's energies, in HSE06's gap of 3.3 eV, has (+6/+5) at 0.53 eV; (+5/+4) at 1.18 eV; (+4/+3) at 1.61 eV; (+3/+2) at 1.88 eV; (+2/+1) not settled; (+1/0) not settled. That puts (+6/+5) 2.80 eV, (+5/+4) 2.15 eV, (+4/+3) 1.72 eV and (+3/+2) 1.45 eV below HSE06's conduction-band bottom. Not all of that study's levels are settled.", "At a charge of +4, with two unpaired electrons and 90% of the atoms' spin on one Cr, it has 5 O at 1.66 to 1.96 Å, and one Sr atom has moved 0.7 Å away from it. At a charge of +5, with one unpaired electron and 84% of the atoms' spin on one Cr, it has 5 O at 1.57 to 1.82 Å, and 5 O atoms have moved 0.6 to 0.7 Å off their sites. At a charge of +3, with three unpaired electrons and 88% of the atoms' spin on one Cr, it has 5 O at 1.76 to 1.98 Å, and one Sr atom has moved 0.8 Å away from it. At a charge of +2, with four unpaired electrons and 86% of the atoms' spin on one Cr, it has 4 O at 1.94 Å. At a charge of 0, with two unpaired electrons and 62% of the atoms' spin on one Cr, it has 4 O at 1.96 Å.", "The defect's own relaxation in DD-RSH-CAM gained 0.40 eV at +6, 0.25 eV at +5, 0.19 eV at +4, 0.18 eV at +3, 0.09 eV at +2, 0.41 eV at +1 and 3.82 eV at 0.", "At a charge of +3 the defect can capture an electron from the conduction-band bottom, which frees 2.38 eV. Its luminescence isn't settled, since with the atoms held the charge of +2 didn't stay on the defect, so these numbers are only for information. The atoms then move, by 12.5 amu^½ Å in mass-weighted distance, and give 2.98 eV to phonons, which is more than that, so it gives off no light. Of that relaxation, 0.17 eV is the correction for the cell's size, mostly for the ions' polarisation beyond it. The motion and its forces are only those within the cell. By the forces that set off that motion, the phonons' mean energy is 8 meV, and so the Huang–Rhys factor is 367. The two states' parabolas cross 0.03 eV up, which is the classical barrier to capture without light. Any error in DD-RSH-CAM's gap passes into these energies.", "Where Cr has a partly filled d or f shell, its levels are less sure, since its starting structures and spins come from semilocal functionals, and a hybrid too can misplace such a shell. No run was made at a negative charge, since the search stops where PBEsol shows no level of the defect's own for more electrons, so such a state isn't ruled out. At a charge of +5 the correction for the cell's size is 0.1 eV. It takes the charge as a point, and hasn't been tested here at so high a charge, so what rests on that state is less sure than usual."]}, "run_times": ["HSE06 single point, with a search for lower states, in our DFT code, 2 runs (60 to 61 atoms): 207 to 598 s each on 8 vCPUs (AMD EPYC, Intel Xeon).", "HSE06 relaxation, with a search for lower states, in our DFT code, 11 runs (60 to 61 atoms): 83 to 4,836 s each on 8 vCPUs (AMD EPYC, Intel Xeon).", "HSE06 band edges of the host in our DFT code (5 atoms): 6 s on 16 vCPUs (AMD EPYC).", "DD-RSH-CAM single point, with a search for lower states, in our DFT code, 2 runs (60 to 61 atoms): 386 to 571 s each on 8 vCPUs (AMD EPYC).", "DD-RSH-CAM relaxation, with a search for lower states, in our DFT code, 11 runs (60 to 61 atoms): 120 to 19,929 s each on 8 vCPUs (AMD EPYC, Intel Xeon).", "DD-RSH-CAM band edges of the host in our DFT code (5 atoms): 7 s on 16 vCPUs (AMD EPYC).", "HSE06 single point of a reference in our DFT code (2 atoms): 29 s on 8 vCPUs (AMD EPYC).", "r²SCAN single point, with a search for lower states, in our DFT code, 6 runs (60 to 61 atoms): 43 to 199 s each on 8 vCPUs (AMD EPYC, Intel Xeon).", "r²SCAN single point of a reference in our DFT code (2 atoms): 8 s on 8 vCPUs (AMD EPYC).", "G₀W₀ of the host in our DFT code (5 atoms): 16 s on 16 vCPUs (Intel Xeon).", "G₀W₀ of a doped supercell in our DFT code (61 atoms): 31 s on 16 vCPUs (AMD EPYC)."]}